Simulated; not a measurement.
{"formula": "LaCu4Zn2", "space_group": "I4/mmm", "property": "plasma frequency and Fermi velocity", "method": {"name": "r²SCAN", "program": "The DFT code and BoltzTraP2 26.3.1", "known_error": "In our tests on 28 metals, its plasma frequencies missed the measured ones by 13% in the median and were mostly too high, most of all in the magnets Fe and FeSn, at 1.7 and 2.6 times the measured."}, "notes": ["BoltzTraP2 interpolated the bands from 1188 irreducible k-points. The sums over the Fermi surface are at 300 K, without spin–orbit coupling. The plasma frequency is Drude's, unscreened. All electrons are taken to have one mean free path λ, which isn't calculated. Correlations that make electrons heavier are left out."], "structure": {"cell": {"a": 6.484, "c": 5.101}, "sites": [["La", "2a", 0, 0, 0], ["Cu", "8h", 0.3111, 0.3111, 0], ["Zn", "4d", 0, 0.5, 0.25]], "relaxed_in": "r²SCAN", "starting_structure": "a calculated one from the Alexandria database"}, "values": {"plasma_frequency_eV": 4.92, "rms_fermi_velocity_1e5_m_per_s": 5.79, "resistivity_times_mean_free_path_1e-16_ohm_m2": 12.5, "lowest_plasma_frequency_eV": 4.77, "highest_plasma_frequency_eV": 5.2, "resistivity_times_mean_free_path_along_best_axis_1e-16_ohm_m2": 10.4, "resistivity_times_mean_free_path_along_worst_axis_1e-16_ohm_m2": 13.9}, "ground_state": {"method": "r²SCAN", "program": "dft", "energy_above_hull_meV_per_atom": 24, "magnetic_order": "none"}, "notes_on_the_results": {"notes": ["The plasma frequency is 4.77 eV in the ab plane and 5.20 along c, with a root mean square of 4.92. On their own k-mesh, these sums have 0.42 states per eV and atom at the Fermi level.", "The resistivity times λ is 13.9 × 10⁻¹⁶ Ω m² in the ab plane and 10.4 along c, with a harmonic mean of 12.5."]}, "run_times": {"this_property": ["r²SCAN single point with band energies, 2 runs (7 atoms, 8×8×8 k-mesh): 13 s (bands at 75 k-points) and 18 s (bands at 196 k-points) on 4 vCPUs (AMD EPYC).", "r²SCAN single point with band energies, 5 runs (7 atoms, 8×8×8 k-mesh): from 10 s (bands at 434 k-points) to 18 s (bands at 320 k-points) on 16 vCPUs, summing to 64 s.", "BoltzTraP2, band interpolation and Boltzmann transport, 4 runs (7 atoms, 4 bands): from 9 s (75 irreducible k-points) to 19 s (1,188 irreducible k-points) on 4 vCPUs (AMD EPYC), summing to 47 s.", "Together these used 22 vCPU-minutes."]}}